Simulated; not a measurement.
{"formula": "Ba3Ag4Sn2", "space_group": "C2/m", "property": "optical response and colour of a metal", "method": {"name": "r²SCAN", "program": "dft", "known_error": "In our tests on 21 metals, its reflectance near 633 nm missed the measured one by 4 percentage points in the median, but by 19 to 28 in copper, TiN and AuAl₂, and in an earlier test by 38 in VN."}, "notes": ["The spectrum is that of independent particles, without local fields or spin–orbit coupling. The free electrons' damping isn't calculated, but taken as 0.1 eV. The transitions between bands are smeared by 0.1 eV, and their lifetimes, which would smooth peaks and dips, are left out.", "A reflectance is a flat surface's at normal incidence, and the colour is that of its mirror reflection in daylight. They and ε are means over polarisations. The film is free-standing and has that mean ε, and the sunlight is AM1.5G. The sphere is far smaller than the wavelength, and a value for a range is a mean over photon energy.", "r²SCAN puts the filled d bands of Ag too high, so any transitions from them begin too low, in a true metal by some tenths of an eV.", "The lowest plasmon is taken as the first energy at which ε₁ rises through zero with an ε₂ under 2, or under 5 if that zero is sharp. The strongest peak of energy loss can lie far higher. Over 8 eV ε₁ often grazes zero, so the plasmon can be many eV wide, and another zero could have counted. Its energy hasn't been tested against measurement."], "structure": {"cell": {"a": 12.588, "b": 4.886, "c": 9.57, "beta": 100.43}, "sites": [["Ba", "2a", 0, 0, 0], ["Ba", "4i", 0.3259, 0, 0.3315], ["Ag", "4i", 0.0532, 0, 0.3847], ["Ag", "4i", 0.2805, 0, 0.9429], ["Sn", "4i", 0.398, 0, 0.7177]], "relaxed_in": "r²SCAN", "starting_structure": "a calculated one from the Alexandria database"}, "values": {"unscreened_plasma_energy_of_free_electrons_eV": 2.2, "least_unscreened_plasma_energy_over_polarisations_eV": 0.82, "polarisation_of_plasmon_and_onset": "in the direction in which the crystal conducts best", "lowest_plasmon_eV": 8.43, "interband_onset_eV": null, "reflectance_percent": {"450 nm": 31, "550 nm": 55, "633 nm": 62, "650 nm": 62}, "permittivity_at_633_nm": {"ε1": -7.6, "ε2": 12}, "interband_ε2": {"0.5 eV": 67, "0.75 eV": 35, "1 eV": 19, "1.25 eV": 15, "1.5 eV": 24, "2 eV": 11, "3 eV": 5.3, "5 eV": 5.1}, "plasmonic_quality_−ε1/ε2_at_633_nm": 0.65, "colour_CIELAB": {"L*": 79, "a*": -1, "b*": 25, "C*": 25}, "sunlight_absorbed_by_an_opaque_piece_percent": 45, "daylight_through_a_10_nm_film_percent": 49, "width_of_hyperbolic_range_eV": 0.35, "absorption_of_a_small_sphere_in_water_um2_per_um3": {"400 to 700 nm": 33, "700 to 1350 nm": 5.6}, "mean_interband_ε2_from_800_to_2500_nm": 28}, "ground_state": {"method": "r²SCAN", "program": "dft", "energy_above_hull_meV_per_atom": 55, "magnetic_order": "none"}, "notes_on_the_results": {"notes": ["The free electrons' plasma energy is 2.20 eV (2.8 along b, 2.4 at 27° from c and 0.8 at 37° from a). The plasmon is given for light polarised in the direction in which the crystal conducts best. That polarisation's ε₁ first rises through zero at 1.23 eV, but with an ε₂ of 21 that is too damped to count as a plasmon. The lowest zero that is sharp, or has little loss, is the plasmon at 8.43 eV.", "Up to 8 eV, the mean ε₂ of the transitions between bands has local peaks of 24 at 1.5 eV and 6.2 at 3.7 eV. For light polarised in the direction in which the crystal conducts best, the ε₂ of the transitions between bands is already over 1 at 0.3 eV, the lowest energy that is looked at, so no onset is given. A clear window, in which it stays under 1 just above the plasmon, is looked for only where the plasmon lies under 5 eV.", "At 633 nm, by axis, ε is −9.7 + 10i along b, −9.3 + 12i at 37° from c and −3.7 + 13i at 47° from a. Depending on the polarisation, the reflectance runs from 53 to 67%, a contrast of 14 points.", "Between 0.5 and 5 eV, a small sphere of it in water absorbs with its most prominent peak at 2.52 eV, where its cross-section for each volume is 50 μm² per μm³ and ε is −2.7 + 4.3i for the polarisation that absorbs most. By 5 eV that cross-section has risen further, to 77. The sphere's plasmon needs ε₁ near −3.5 and a small ε₂.", "From 0.89 eV to 1.24 eV the crystal is hyperbolic: ε₁ is negative for one polarisation and positive for another, and in both larger in size than ε₂. The loss matters least at 1.08 eV, where ε is −23 + 19i at 29° from c and 16 + 9.9i at 40° from a. Its lower end is set by the negative ε₁, and just beyond it ε is −37 + 37i at 30° from c. Its upper end is set by the negative ε₁, and just beyond it ε is −13 + 13i at 27° from c."]}, "run_times": {"this_property": ["r²SCAN single point with independent-particle optics (9 atoms, 200 k-points, 100-point k-mesh for the optics, 161 bands, k·p interpolation between the k-points): 2.7 min on 4 vCPUs (AMD EPYC)."]}}